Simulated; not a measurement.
{"formula": "Pt5SnGe", "space_group": "P4/mmm", "property": "orbital make-up of the electronic states", "method": {"name": "r²SCAN, with Löwdin's projections of the states", "program": "our DFT code", "known_error": "In our tests on 61 crystals, our DFT code and VASP agreed within 0.05 eV on a centre and 1 point on a share nine times in ten, but another choice of orbitals often changes a share by 10 to 60% of itself, and typically moves a centre by 0.1 eV, or by 0.3 for an early metal's d and 0.7 for a metal's p."}, "notes": ["Our DFT code projects the states on free atoms' orbitals, made orthogonal by Löwdin's method, and our own script averages over energy, so counts and shares are approximate.", "A shell's centre is the mean energy of the middle 80% of its filled states, over all its element's atoms, and its marks are the means around their 10% and 90% points. Its count includes its share of the bonds, so a formally empty shell has one too.", "Energies are from the Fermi level, and states are counted down to −12 eV, or −17 for Sn 5s, Sn 5p, Ge 4s and Ge 4p. A shell may have gaps between its marks, so its centre is a mean and needn't be a level. Weight in a distant band can pull a mark far out, and the centre too.", "Densities of states are of both spins, and are converged to about 5%, except beside narrow peaks and in dips. Those at the Fermi level are averaged over about 0.1 eV, so beside a steep edge they take in its tail.", "The rest of the states lies in shells that aren't named, such as most elements' outer s, or in no orbital, as between the atoms. Most metals' empty p shells aren't projected on, so their neighbours' counts and shares take in part of that weight.", "These states are calculated without spin–orbit coupling, which would split Pt 5d and Sn 5p."], "structure": {"cell": {"a": 4.016, "c": 7.106}, "sites": [["Pt", "1a", 0, 0, 0], ["Pt", "4i", 0, 0.5, 0.2858], ["Sn", "1c", 0.5, 0.5, 0], ["Ge", "1b", 0, 0, 0.5]], "relaxed_in": "r²SCAN", "starting_structure": "a calculated one from the Alexandria database"}, "values": {"filled_shells": {"Pt 5d": {"electrons_per_atom": 9.1, "centre_eV": -3.5, "lower_mark_eV": -6.0, "upper_mark_eV": -1.4}, "Sn 5s": {"electrons_per_atom": 1.4, "centre_eV": -8.47, "lower_mark_eV": -10.6, "upper_mark_eV": -1.3}, "Sn 5p": {"electrons_per_atom": 2.5, "centre_eV": -5.33, "lower_mark_eV": -7.7, "upper_mark_eV": -1.9}, "Ge 4s": {"electrons_per_atom": 1.4, "centre_eV": -10.37, "lower_mark_eV": -11.7, "upper_mark_eV": -4.3}, "Ge 4p": {"electrons_per_atom": 2.9, "centre_eV": -4.91, "lower_mark_eV": -7.4, "upper_mark_eV": -1.3}}, "states_at_the_fermi_level_per_eV_per_atom": 0.12, "mean_states_per_eV_per_atom_in_ranges_from_the_fermi_level": {"−1.5 to 0 eV": 0.62, "−0.3 to 0 eV": 0.15, "0 to 0.3 eV": 0.12, "0 to 1.5 eV": 0.36}, "shares_at_the_fermi_level_percent": {"Pt 5d": 70, "Sn 5p": 14, "Ge 4p": 4, "Sn 5s": 4, "Ge 4s": 1, "the rest": 6}, "states_at_the_fermi_level_per_eV_per_atom_of_its_element": {"Pt 5d": 0.12, "Sn 5s": 0.036, "Sn 5p": 0.12, "Ge 4s": 0.007, "Ge 4p": 0.038}}, "ground_state": {"method": "r²SCAN", "program": "our DFT code", "energy_above_hull_meV_per_atom": 0, "magnetic_order": "none"}, "notes_on_the_results": {"notes": ["Within 1.5 eV of the Fermi level the density of states, per eV and atom and averaged over about 0.1 eV, is highest (1.09) at the lower end of that range. Within 1.5 eV of the Fermi level it is lowest (0.11) at +0.10 eV."]}, "run_times": {"this_property": ["Our DFT code, r²SCAN single point with density of states (7 atoms, 405 k-points, 2,560-point k-mesh for the density of states): 47 s on 4 vCPUs (AMD EPYC)."]}}